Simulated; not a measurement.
{"formula": "RbTaTe3", "space_group": "P6_3/mmc", "property": "Bader charges", "method": {"name": "r²SCAN+rVV10, with Bader's analysis of the density", "program": "our DFT code", "known_error": "In our tests on over 100 crystals, our DFT code's and VASP's mean charges of an element differed by 0.01 e in the median, and by about 0.3 e at most, in perchlorates, where our DFT code's match a calculation with all the electrons."}, "notes": ["A Bader charge is not an oxidation state: in a salt it's usually smaller, and in an alloy it also counts how the atoms share the space.", "Our own script averages the atoms' charges, and gives any maximum of the density on a bond between two like atoms of a non-metal or metalloid to those atoms.", "Electrons between the atoms, as in an electride, count as an atom's unless the density has a maximum there.", "The values leave out spin–orbit coupling."], "structure": {"cell": {"a": 7.917, "c": 6.288}, "sites": [["Rb", "2c", "1/3", "2/3", 0.25], ["Ta", "2a", 0, 0, 0], ["Te", "6h", 0.832, 0.664, 0.25]], "relaxed_in": "r²SCAN+rVV10", "starting_structure": "a calculated one, made by putting other elements into a structure from the Materials Project or the Crystallography Open Database and relaxing it with the learned potential PET-OMat"}, "values": {"mean_charges_e": {"Rb": 0.82, "Ta": 1.42, "Te": -0.75}, "mean_basin_volumes_Å3": {"Rb": 29.0, "Ta": 15.3, "Te": 42.1}}, "ground_state": {"method": "r²SCAN+rVV10", "program": "our DFT code", "energy_above_hull_meV_per_atom": 17, "magnetic_order": "none"}, "notes_on_the_results": {"notes": ["The remaining notes are on the crystal's structure and ground state.", "The crystal's relaxation began in space group P6_3mc with 10 atoms in the primitive cell, and ended within 0.03 Å of the higher symmetry of space group P6_3/mmc.", "The crystal lies 17 meV per atom above another structure of this formula, one from our own calculations in space group C222_1."]}, "run_times": {"this_property": ["Our DFT code, r²SCAN+rVV10 single point with Bader charges (10 atoms, 392 k-points): 87 s on 4 vCPUs (Intel Xeon)."]}}